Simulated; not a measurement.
{"formula": "Ni2TiAl", "space_group": "Fm-3m", "property": "electron–phonon coupling and superconductivity", "method": {"name": "Harmonic phonons and their coupling to the electrons by linear response in r²SCAN, without spin–orbit coupling, and then the isotropic Eliashberg equations, with an assumed μ* of 0.13, the conventional value (arXiv:cond-mat/9604124), which we take at the phonons' root mean square energy", "program": "dft", "known_error": "In our tests on 39 superconductors it gave 0.3 to 5.5 times the measured transition temperature, and typically 1.3 times, on 20 its λ was typically 1.5 times the value inferred from experiment, and a few metals that hardly superconduct, or don't, got transitions of up to 12 K."}, "notes": ["The mesh of phonons stands for a supercell 12 Å wide. The electrons' smearing of 0.4 eV, with which the phonons were calculated, can hide a weak charge-density wave. For the sums over the Fermi surface, the phonons and their coupling were interpolated onto a much denser mesh.", "Spin fluctuations are left out, and if they are strong here they would lower the transition, or remove it.", "In our test, V and two compounds of Ni got three to five times their measured transitions, and other crystals that are rich in V, Cr or Ni may too.", "Our own script gets the gap at 0 K, which is Δ and not 2Δ, from the isotropic transition by Mitrović's fit, the coherence length from that gap, and the penetration depth from λ and the plasma energy, as means over directions for a crystal without defects."], "caution": "Some of these results are doubtful; see the notes after them.", "structure": {"cell": {"a": 5.847}, "sites": [["Ni", "8c", 0.25, 0.25, 0.25], ["Ti", "4a", 0, 0, 0], ["Al", "4b", 0.5, 0.5, 0.5]], "relaxed_in": "r²SCAN", "starting_structure": "a calculated one from the Materials Project"}, "values": {"electron_phonon_coupling_lambda": 0.62, "lambda_by_the_element_that_moves": {"Ni": 0.5, "Ti": 0.07, "Al": 0.05}, "three_lowest_branches_share_of_lambda_percent": 64, "most_strongly_coupled_share_of_the_zone_that_gives_half_of_lambda_percent": 37, "superconducting_temperature_K": 2.8, "superconducting_temperature_at_other_mu_star_K": {"0.10": 4.0, "0.16": 1.8}, "superconducting_temperature_anisotropic_K": 3.1, "superconducting_temperature_by_mcmillans_formula_K": 3.0, "superconducting_temperature_by_allen_and_dynes_formula_K": 3.1, "superconducting_gap_meV": 0.43, "gap_spread_percent": 57, "london_penetration_depth_nm": 58, "coherence_length_nm": 100, "sommerfeld_coefficient_with_phonon_enhancement_mJ_per_K2_per_mol_of_formula_units": 12, "states_of_both_spins_at_fermi_level_per_eV_per_atom": 0.81, "plasma_energy_eV": 4.4, "root_mean_square_fermi_speed_1e6_m_per_s": 0.33, "coupling_weighted_logarithmic_mean_phonon_energy_meV": 14, "coupling_weighted_root_mean_square_phonon_energy_meV": 17, "lambda_times_mean_square_phonon_energy_meV2": 180, "phonon_energy_below_which_half_of_lambda_lies_meV": 14, "highest_phonon_energy_meV": 44}, "measured": ["Measured: Sommerfeld coefficient 3.342 mJ/(K²·mol of atoms) (Heusler)."], "ground_state": {"method": "r²SCAN", "program": "dft", "energy_above_hull_meV_per_atom": 0, "magnetic_order": "none"}, "notes_on_the_results": {"notes": ["The anisotropic transition temperature is from equations that let the gap vary over the Fermi surface, and follow the density of states away from the Fermi level. At a quarter of that temperature, the middle 90% of the states at the Fermi level have gaps of 0.28 to 0.54 meV, a spread of 57% of their mean.", "With an eighth of the points on the mesh for the Fermi surface, λ comes out 3% lower, and the transition 0.3 K lower. The full mesh's density of states is within 3% of the converged one. The phonons' own mesh wasn't refined. The phonons were calculated directly at none of the wavevectors that would double the primitive cell, so an instability there could be missed."]}, "run_times": {"this_property": ["r²SCAN single point (4 atoms, 6×6×6 k-mesh): 2 s on 4 vCPUs (Intel Xeon 6975P-C).", "r²SCAN relaxation, 2 runs (4 atoms): 2 s (9×9×9 k-mesh, 5 steps) and 14 s (16×16×16 k-mesh, 3 steps) on 4 vCPUs.", "r²SCAN DFPT electron–phonon coupling with its ground state, Boltzmann resistivity and Eliashberg equations (4 atoms, 9×9×9 k-mesh, 3×3×3 q-mesh, 24×24×24 fine k- and q-mesh): 8.2 min on 16 vCPUs (AMD EPYC).", "Together these used 2.2 vCPU-hours."]}}